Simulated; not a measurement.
{"formula": "SrRuGe", "space_group": "P4/nmm", "property": "Mössbauer parameters", "of": {"nucleus": "99Ru"}, "method": {"name": "r²SCAN+rVV10", "program": "dft", "known_error": "In our tests its isomer shifts missed 11 measured ones by 0.06 mm/s on average, of a range of 1.9."}, "notes": ["The parameters are for atoms at rest. Velocities are for the γ ray of 89.4 keV. The coupling is eQVzz, for the excited level's tabulated quadrupole moment Q of +231 mb (Stone, IAEA, INDC(NDS)-0833, 2021).", "The isomer shift is against Ru metal, from the density at the nucleus by a straight line that is fitted to the measured shifts of 11 sites. Four of those are complex ions, which we calculated in salts of our own choice. We haven't compared this nucleus's calculated couplings with measured ones."], "values": {"sites": {"Ru": {"isomer_shift_mm_per_s": -0.46, "quadrupole_coupling_mm_per_s": 0.58, "Vzz_1e21_V_per_m2": 7.54, "asymmetry": 0, "Vzz_axis": "along c"}}}, "structure": {"origin_choice": 2, "cell": {"a": 4.372, "c": 7.138}, "sites": [["Sr", "2c", 0.25, 0.25, 0.3132], ["Ru", "2a", 0.75, 0.25, 0], ["Ge", "2c", 0.25, 0.25, 0.8344]], "relaxed_in": "r²SCAN+rVV10", "starting_structure": "a calculated one from the Open Quantum Materials Database"}, "ground_state": {"method": "r²SCAN+rVV10", "program": "dft", "energy_above_hull_meV_per_atom": 2, "magnetic_order": "none"}, "notes_on_the_results": {"notes": ["By Löwdin's projections, Ru's d orbitals hold 7.54 electrons, and dxy + dx²−y² − (dxz + dyz)/2 − dz² is −0.31, with z along the axis of Vzz. These counts move charge from anions to cations, so they compare only between sites with like neighbours, and to about 0.03 electron. A positive imbalance makes Vzz more positive, but uneven p orbitals, which aren't counted, often outweigh it."]}, "run_times": {"this_property": ["r²SCAN+rVV10 single point with electric field gradients (6 atoms, 2,704 k-points): 11 s on 16 vCPUs (AMD EPYC).", "r²SCAN+rVV10 single point with electric field gradients (6 atoms, 1,440 k-points): 17 s on 4 vCPUs (AMD EPYC).", "r²SCAN+rVV10 single point (6 atoms, 640 k-points): 17 s on 4 vCPUs (AMD EPYC).", "Together these used 5.2 vCPU-minutes."]}}